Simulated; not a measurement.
{"formula": "YBi2RuO8", "space_group": "Cmmm", "property": "orbital make-up of the electronic states", "method": {"name": "r²SCAN, with Löwdin's projections of the states", "program": "our DFT code", "known_error": "In our tests on 61 crystals, our DFT code and VASP agreed within 0.05 eV on a centre and 1 point on a share nine times in ten, but another choice of orbitals often changes a share by 10 to 60% of itself, and typically moves a centre by 0.1 eV, or by 0.3 for an early metal's d and 0.7 for a metal's p."}, "notes": ["Our DFT code projects the states on free atoms' orbitals, made orthogonal by Löwdin's method, and our own script averages over energy, so counts and shares are approximate.", "A shell's centre is the mean energy of the middle 80% of its filled states, over all its element's atoms, and its marks are the means around their 10% and 90% points. Its count includes its share of the bonds, so a formally empty shell has one too.", "What a shell has below the lowest energy that is counted, as in the 2s bands of N, O and F, is left out, so its count can be short.", "Energies are from the Fermi level, and states are counted down to −12 eV, or −17 for Bi 6s. A shell may have gaps between its marks, so its centre is a mean and needn't be a level. Weight in a distant band can pull a mark far out, and the centre too.", "Densities of states are of both spins, and are converged to about 5%, except beside narrow peaks and in dips. Those at the Fermi level are averaged over about 0.1 eV, so beside a steep edge they take in its tail.", "The rest of the states lies in shells that aren't named, such as most elements' outer s, or in no orbital, as between the atoms. Most metals' empty p shells aren't projected on, so their neighbours' counts and shares take in part of that weight.", "The d shell of Y is wide enough to take in part of the neighbours' states, so its weight in the filled states and at the Fermi level can be too high.", "These states are calculated without spin–orbit coupling, which would split Bi 6p.", "The remaining notes are on the crystal's structure and ground state.", "Without a U, r²SCAN can turn an insulating oxide or halide with moments into a metal.", "The magnetic orders were compared without spin–orbit coupling, which is strong on Ru, and can change which is lowest.", "r²SCAN can give a metal moments that are too large, or that the real one lacks, and can choose the wrong order."], "structure": {"cell": {"a": 6.97, "b": 7.039, "c": 6.762}, "sites": [["Y", "2a", 0, 0, 0], ["Bi", "4l", 0, 0.5, 0.2575], ["Ru", "2d", 0, 0, 0.5], ["O", "4i", 0, 0.316, 0], ["O", "4j", 0, 0.2779, 0.5], ["O", "8o", 0.1843, 0, 0.2785]], "relaxed_in": "r²SCAN", "starting_structure": "a calculated one from the Alexandria database"}, "values": {"filled_shells": {"Y 4d": {"electrons_per_atom": 1.1, "centre_eV": -3.99, "lower_mark_eV": -6.4, "upper_mark_eV": -2.2}, "Bi 6s": {"electrons_per_atom": 1.4, "centre_eV": -9.24, "lower_mark_eV": -10.9, "upper_mark_eV": -1.2}, "Bi 6p": {"electrons_per_atom": 1.1, "centre_eV": -5.23, "lower_mark_eV": -6.7, "upper_mark_eV": -3.0}, "Ru 4d": {"electrons_per_atom": 5.6, "centre_eV": -4.44, "lower_mark_eV": -6.7, "upper_mark_eV": -0.9}, "O 2p": {"electrons_per_atom": 4.9, "centre_eV": -3.61, "lower_mark_eV": -6.4, "upper_mark_eV": -1.7}}, "states_at_the_fermi_level_per_eV_per_atom": 0.11, "mean_states_per_eV_per_atom_in_ranges_from_the_fermi_level": {"−1.5 to 0 eV": 0.26, "−0.3 to 0 eV": 0.1, "0 to 0.3 eV": 0.27, "0 to 1.5 eV": 0.28}, "shares_at_the_fermi_level_percent": {"O 2p": 58, "Bi 6s": 21, "Ru 4d": 13, "Y 4d": 2, "Bi 6p": 1, "the rest": 5}, "states_at_the_fermi_level_per_eV_per_atom_of_its_element": {"Y 4d": 0.022, "Bi 6s": 0.14, "Bi 6p": 0.01, "Ru 4d": 0.18, "O 2p": 0.099}}, "ground_state": {"method": "r²SCAN", "program": "our DFT code", "energy_above_hull_meV_per_atom": 97, "magnetic_order": "antiferromagnetic"}, "notes_on_the_results": {"notes": ["Within 1.5 eV of the Fermi level the density of states, per eV and atom and averaged over about 0.1 eV, is highest (0.57) at +0.95 eV. It stays above half of that from +0.73 to +1.13 eV. Within 1.5 eV of the Fermi level it is lowest (0.001) at the upper end of that range.", "The remaining notes are on the crystal's structure and ground state.", "The crystal's relaxation began in space group P2/m with 12 atoms in the primitive cell, and ended within 0.03 Å of the higher symmetry of space group Cmmm."]}, "run_times": {"this_property": ["Our DFT code, r²SCAN single point with density of states (24 atoms, 150 k-points, 10×10×10 k-mesh for the density of states, spin-polarised): 91 s on 16 vCPUs (AMD EPYC)."]}}